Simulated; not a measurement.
{"formula": "NbV7Mo4", "space_group": "P-1", "property": "relaxed structure and formation energy", "method": {"name": "r²SCAN", "program": "dft", "known_error": "On alloys and other crystals with few anions or none in our tests, it missed measured formation enthalpies by 0.05 eV per atom and volumes by 1.5% on average. Its competing phases and elements may have used any of our builds. Put on one zero, their energies agreed within 0.13 meV per atom in nine of ten, but about one magnetic run in fifty ended in another state."}, "notes": ["A learned potential took the relaxation's first steps, and DFT finished it. No distortion of lower symmetry was looked for, except any that an order of spins or orbitals brings, so the crystal may be unstable against one.", "The hull is built from a list of measured and predicted phases of these elements, in the same method. Most of those were relaxed by a learned potential and then loosely by DFT, which in a few left the potential's cell as it was.", "In our tests the cohesive energies of 22 transition metals missed by 0.4 eV per atom on average, and a compound carries its elements' errors in proportion.", "The states at the Fermi level are averaged over about 0.1 eV.", "A label such as V1 counts that element's sites, in the structure's order.", "The formation energy is relative to bcc Nb, bcc V and bcc Mo.", "Our list of phases has no other structure of this formula, so none was compared."], "values": {"formation_energy_eV_per_atom": -0.06, "energy_above_hull_meV_per_atom": 53, "cohesive_energy_eV_per_atom": 5.2, "band_gap_eV": 0.0, "states_at_fermi_level_per_eV_per_atom": 1.15, "unenhanced_sommerfeld_coefficient_mJ_per_K2_per_mol_of_atoms": 2.7, "density_g_per_cm3": 8.0, "volume_Å3_per_atom": 14.41, "magnetic_order": "none", "dimensions_of_bonding": 3, "is_polar": false, "nearest_neighbours_Å": {"V–V": 2.55, "V–Mo": 2.56, "Nb–V": 2.61}, "neighbours": {"Nb": "8 V (4 at 2.61 to 2.68 and 4 at 3.07 to 3.11 Å), 2 Nb at 2.73 Å and 4 Mo (2 at 2.75 and 2 at 3.13 Å)", "V1": "4 Nb (2 at 2.61 and 2 at 3.07 Å), 4 Mo (2 at 2.65 and 2 at 3.10 Å) and 6 V (2 at 2.73, 2 at 2.76 and 2 at 3.16 Å)", "V2": "8 V at 2.57 to 3.04 Å and 6 Mo (3 at 2.59 to 2.64 and 3 at 3.07 Å)", "V3": "6 Mo (3 at 2.58 to 2.61 and 3 at 3.05 to 3.09 Å), 6 V at 2.67 to 3.16 Å and 2 Nb at 2.68 and 3.11 Å", "V4": "10 V at 2.55 to 3.08 Å and 4 Mo (1 at 2.56, 1 at 2.61 and 2 at 3.04 Å)", "Mo1": "8 V (4 at 2.60 to 2.65 and 4 at 3.05 to 3.10 Å), 4 Mo (1 at 2.69, 2 at 2.73 and 1 at 3.08 Å) and 2 Nb at 2.75 and 3.13 Å", "Mo2": "10 V (5 at 2.56 to 2.64 and 5 at 3.04 to 3.07 Å) and 4 Mo (1 at 2.69, 2 at 2.73 and 1 at 3.08 Å)"}, "lowest_mixture_of_other_formulas": [{"formula": "V3Mo2", "space_group": "R-3m", "share_of_atoms": 0.75, "formation_energy_eV_per_atom": -0.121, "structure_is_by_analogy": true}, {"formula": "Nb2V3Mo", "space_group": "R-3m", "share_of_atoms": 0.2, "formation_energy_eV_per_atom": -0.1, "structure_is_from": "Alexandria"}, {"formula": "NbV2", "space_group": "P6_3/mmc", "share_of_atoms": 0.05, "formation_energy_eV_per_atom": -0.063, "structure_is_by_analogy": true}], "energy_above_that_mixture_meV_per_atom": 53}, "structure": {"cell": {"a": 2.727, "b": 5.003, "c": 12.919, "alpha": 88.38, "beta": 89.24, "gamma": 79.04}, "sites": [["Nb", "1a", 0, 0, 0], ["V", "1e", 0.5, 0.5, 0], ["V", "2i", 0.0058, 0.0034, 0.3386], ["V", "2i", 0.2572, 0.247, 0.8261], ["V", "2i", 0.2607, 0.2451, 0.4992], ["Mo", "2i", 0.2494, 0.2553, 0.1721], ["Mo", "2i", 0.4965, 0.5073, 0.3392]], "relaxed_in": "r²SCAN", "before_relaxation": {"source": "a calculated one from the Alexandria database", "space_group": "P-1", "cell": {"a": 2.728, "b": 5.04, "c": 13.062, "alpha": 88.37, "beta": 89.09, "gamma": 79.01}, "sites": [["Nb", "1a", 0, 0, 0], ["V", "1e", 0.5, 0.5, 0], ["V", "2i", 0.0067, 0.0033, 0.3384], ["V", "2i", 0.2544, 0.2475, 0.8265], ["V", "2i", 0.26, 0.2446, 0.4994], ["Mo", "2i", 0.2516, 0.2553, 0.172], ["Mo", "2i", 0.4985, 0.5072, 0.3391]]}}, "notes_on_the_results": {"notes": ["No lower state came from starting with parallel or opposed spins."]}, "run_times": {"relaxation_and_ground_state": ["The learned potential PET-OMat, first guess at the structure, which DFT may not use (12 atoms): 8 s on 4 vCPUs (AMD EPYC).", "r²SCAN single point (12 atoms, 56 k-points, spin-polarised): 55 s on 4 vCPUs (AMD EPYC).", "r²SCAN single point, 15 runs: from 9 s (12 atoms, 216 k-points, light settings) to 47 s (24 atoms, 120 k-points, spin-polarised, light settings) on 16 vCPUs (AMD EPYC), summing to 6.1 min.", "r²SCAN relaxation, 2 runs (12 atoms): 17 s (240 k-points, 5 steps) and 34 s (540 k-points, 4 steps) on 16 vCPUs (AMD EPYC).", "r²SCAN single point with band energies (12 atoms, 264 k-points, bands at 676 k-points): 29 s on 16 vCPUs (AMD EPYC).", "Together these used 2.0 vCPU-hours."]}}